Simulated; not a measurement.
{"formula": "Sc3RuRh2Si3", "space_group": "Amm2", "property": "electric field gradients and quadrupole couplings", "method": {"name": "r²SCAN", "program": "dft", "known_error": "In our tests on 74 crystals, 83 quadrupole couplings of various elements lay typically 10% from the measured ones, and within 25% four times in five, though small ones can be far off."}, "notes": ["The gradients are for atoms at rest. Vzz is the tensor's principal value of largest size. A coupling is the size of eQVzz/h, for the isotope's tabulated quadrupole moment Q (Stone, IAEA, INDC(NDS)-0833, 2021). A site's number counts its element's sites in the structure's order."], "caution": "Some of these results are doubtful; see the notes after them.", "structure": {"cell": {"a": 3.654, "b": 11.504, "c": 6.687}, "sites": [["Sc", "2a", 0, 0, 0], ["Sc", "4d", 0, 0.2059, 0.3763], ["Ru", "2b", 0.5, 0, 0.3407], ["Rh", "4e", 0.5, 0.1229, 0.7078], ["Si", "2a", 0, 0, 0.5842], ["Si", "4e", 0.5, 0.1666, 0.0847]], "relaxed_in": "r²SCAN", "starting_structure": "a calculated one from the Open Quantum Materials Database"}, "values": {"sites": {"Sc1": {"Vzz_1e21_V_per_m2": -0.69, "asymmetry": 0.23, "Vzz_axis": "along c (towards a neighbouring Si)", "isotope": "45Sc", "quadrupole_coupling_size_MHz": 3.67, "highest_NQR_line_MHz": 0.783}, "Sc2": {"Vzz_1e21_V_per_m2": -0.81, "asymmetry": 0.06, "Vzz_axis": "at 86° to its shortest bond (to Si)", "isotope": "45Sc", "quadrupole_coupling_size_MHz": 4.3, "highest_NQR_line_MHz": 0.921}, "Ru": {"Vzz_1e21_V_per_m2": 8.19, "asymmetry": 0.14, "isotope": "101Ru", "quadrupole_coupling_size_MHz": 91.1, "highest_NQR_line_MHz": 27.2}, "Rh": {"Vzz_1e21_V_per_m2": 5.18, "asymmetry": 0.64}, "Si1": {"Vzz_1e21_V_per_m2": -1.27, "asymmetry": 0.59}, "Si2": {"Vzz_1e21_V_per_m2": 0.53, "asymmetry": 0.52}}}, "ground_state": {"method": "r²SCAN", "program": "dft", "energy_above_hull_meV_per_atom": 29, "magnetic_order": "none"}, "notes_on_the_results": {"notes": ["At Ru, Rh, Si1 and Si2, a coarser mesh of k-points may change the gradient by up to a quarter, or by 0.04 × 10²¹ V/m² where it is small."]}, "run_times": {"this_property": ["r²SCAN single point with electric field gradients, 2 runs (9 atoms): 15 s (1,296 k-points) and 28 s (2,816 k-points) on 16 vCPUs (AMD EPYC)."]}}